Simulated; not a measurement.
{"formula": "Ti2Te3", "space_group": "P-1", "property": "relaxed structure and formation energy", "method": {"name": "r²SCAN+rVV10", "program": "dft", "known_error": "On compounds with a large volume per atom in our tests, it missed measured formation enthalpies by 0.06 eV per atom and volumes by 1.7% on average. Its competing phases and elements may have used any of our builds. Put on one zero, their energies agreed within 0.13 meV per atom in nine of ten, but about one magnetic run in fifty ended in another state."}, "notes": ["A learned potential took the relaxation's first steps, and DFT finished it. No distortion of lower symmetry was looked for, except any that an order of spins or orbitals brings, so the crystal may be unstable against one.", "The values with spin–orbit coupling rest on a further run, with no atom moved and the spins started along c. All the others leave it out.", "The hull is built from a list of measured and predicted phases of these elements, in the same method. Most of those were relaxed by a learned potential and then loosely by DFT, which in a few left the potential's cell as it was.", "In our tests the cohesive energies of 22 transition metals missed by 0.4 eV per atom on average, and a compound carries its elements' errors in proportion.", "The states at the Fermi level are averaged over about 0.1 eV.", "A label such as Ti1 counts that element's sites, in the structure's order.", "The formation energy is relative to ω-Ti (lower in r²SCAN+rVV10 than its usual form) and trigonal Te.", "r²SCAN+rVV10 can give a metal moments that are too large, or that the real one lacks, and can choose the wrong order."], "caution": "Some of these results are doubtful; see the notes after them.", "values": {"formation_energy_eV_per_atom": -0.866, "energy_above_hull_meV_per_atom": 4, "cohesive_energy_eV_per_atom": 4.33, "band_gap_eV": 0.0, "states_at_fermi_level_per_eV_per_atom": 0.35, "unenhanced_sommerfeld_coefficient_mJ_per_K2_per_mol_of_atoms": 0.83, "density_g_per_cm3": 6.24, "volume_Å3_per_atom": 25.45, "magnetic_order": "antiferromagnetic", "kind_of_order_is_decided_in_this_method": false, "net_moment_μB_per_formula_unit": 0.0, "formation_energy_with_spin_orbit_eV_per_atom": -0.859, "band_gap_with_spin_orbit_eV": 0.0, "states_at_fermi_level_with_spin_orbit_per_eV_per_atom": 0.34, "dimensions_of_bonding": 3, "is_polar": false, "nearest_neighbours_Å": {"Ti–Te": 2.69}, "neighbours": {"Ti1": "6 Te at 2.75 to 2.89 Å and 1 Ti at 3.12 Å [TiTe₆ octahedron, angles 81 to 97°]", "Ti2, Ti3 and Ti4": "6 Te at 2.69 to 2.93 Å and 2 Ti at 3.12 to 3.46 Å [TiTe₆ octahedron, angles 79 to 105°]", "Te1 and Te4": "4 Ti at 2.75 to 2.92 Å", "Te2 and Te6": "4 Ti at 2.75 to 2.82 Å", "Te3": "3 Ti (1 at 2.69, 1 at 2.72 and 1 at 2.73 Å)", "Te5": "5 Ti at 2.80 to 2.93 Å"}, "lowest_mixture_of_other_formulas": [{"formula": "Ti5Te8", "space_group": "C2/m", "share_of_atoms": 0.65, "formation_energy_eV_per_atom": -0.867, "structure_is_from": "the Materials Project"}, {"formula": "Ti3Te4", "space_group": "C2/m", "share_of_atoms": 0.35, "formation_energy_eV_per_atom": -0.875, "structure_is_from": "the Materials Project"}], "energy_above_that_mixture_meV_per_atom": 4}, "structure": {"cell": {"a": 7.557, "b": 7.87, "c": 9.263, "alpha": 90.57, "beta": 104.84, "gamma": 106.34}, "sites": [["Ti", "2i", 0.0106, 0.2435, 0.0154], ["Ti", "2i", 0.3329, 0.8389, 0.8419], ["Ti", "2i", 0.3349, 0.1122, 0.3382], ["Ti", "2i", 0.3546, 0.5572, 0.3553], ["Te", "2i", 0.0441, 0.5087, 0.802], ["Te", "2i", 0.0606, 0.0222, 0.7975], ["Te", "2i", 0.2558, 0.3111, 0.542], ["Te", "2i", 0.2769, 0.8165, 0.5256], ["Te", "2i", 0.3794, 0.8389, 0.1512], ["Te", "2i", 0.404, 0.3545, 0.1303]], "relaxed_in": "r²SCAN+rVV10", "before_relaxation": {"source": "a calculated one from the Materials Project", "space_group": "P-1", "cell": {"a": 7.516, "b": 7.939, "c": 9.306, "alpha": 90.57, "beta": 104.08, "gamma": 106.13}, "sites": [["Ti", "2i", 0.0095, 0.2428, 0.0185], ["Ti", "2i", 0.3284, 0.8347, 0.8362], ["Ti", "2i", 0.338, 0.1159, 0.334], ["Ti", "2i", 0.3541, 0.5572, 0.3535], ["Te", "2i", 0.0449, 0.5086, 0.801], ["Te", "2i", 0.0613, 0.0223, 0.7981], ["Te", "2i", 0.257, 0.3122, 0.5391], ["Te", "2i", 0.2773, 0.8177, 0.5241], ["Te", "2i", 0.381, 0.8427, 0.1475], ["Te", "2i", 0.4056, 0.3581, 0.129]]}}, "notes_on_the_results": {"notes": ["Through its 6 Te, each Ti shares faces with 0 to 2 Ti, edges with 1 to 6 Ti, and corners with 3 to 12 Ti (Ti–Te–Ti 125 to 133°).", "Another structure of this formula, one built by analogy with a form of Ti₂Se₃, in space group P-31c, is level with the crystal, and has nearly the same volume.", "The magnetic order is undecided, since the lowest states are too close to rank with confidence."]}, "run_times": {"relaxation_and_ground_state": ["The learned potential PET-MAD, first guess at the structure, which DFT may not use (20 atoms): 19 s on 4 vCPUs (AMD EPYC).", "r²SCAN+rVV10 single point, 50 runs: from 12 s (20 atoms, 18 k-points, spin-polarised) to 3.2 min (20 atoms, 112 k-points, spin-polarised, light settings) on 16 vCPUs (AMD EPYC), summing to 64 min.", "r²SCAN+rVV10 relaxation (20 atoms, 80 k-points, spin-polarised, 8 steps): 12 min on 16 vCPUs (AMD EPYC).", "r²SCAN+rVV10 single point, 4 runs (20 atoms, 112 k-points, spin-polarised, light settings): 2.2 to 12 min each on 16 vCPUs (AMD EPYC), summing to 29 min.", "r²SCAN+rVV10 single point, 2 runs (20 atoms, 112 k-points, spin-polarised, light settings): 4.2 to 5.4 min each on 32 vCPUs (AMD EPYC).", "r²SCAN+rVV10 single point, with its SCF unconverged, 2 runs (20 atoms, 112 k-points, spin-polarised, light settings): 7.2 to 11 min each on 16 vCPUs.", "r²SCAN+rVV10 relaxation, 3 runs (40 atoms, spin-polarised): from 2.7 min (45 k-points, 6 steps) to 6.6 min (96 k-points, 6 steps) on 16 vCPUs (AMD EPYC), summing to 13 min.", "r²SCAN+rVV10 single point with band energies (40 atoms, 96 k-points, bands at 179 k-points, spin-polarised): 11 min on 16 vCPUs (AMD EPYC).", "r²SCAN+rVV10 single point with density of states (40 atoms, 24 k-points, 192-point k-mesh for the density of states, spin-polarised): 3.0 min on 16 vCPUs (AMD EPYC).", "r²SCAN+rVV10+SOC single point with density of states (40 atoms, 24 k-points, 192-point k-mesh for the density of states): 13 min on 16 vCPUs (AMD EPYC).", "Together these used 48 vCPU-hours."]}}